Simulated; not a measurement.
{"formula": "Hf2WB6", "space_group": "P6/mmm", "property": "Bader charges", "method": {"name": "r²SCAN, with Bader's analysis of the density", "program": "our DFT code", "known_error": "In our tests on over 100 crystals, our DFT code's and VASP's mean charges of an element differed by 0.01 e in the median, and by about 0.3 e at most, in perchlorates, where our DFT code's match a calculation with all the electrons."}, "notes": ["A Bader charge is not an oxidation state: in a salt it's usually smaller, and in an alloy it also counts how the atoms share the space.", "Our own script averages the atoms' charges, and gives any maximum of the density on a bond between two like atoms of a non-metal or metalloid to those atoms.", "Electrons between the atoms, as in an electride, count as an atom's unless the density has a maximum there.", "The values leave out spin–orbit coupling.", "The remaining notes are on the crystal's structure and ground state.", "The magnetic orders were compared without spin–orbit coupling, which is strong on W, and can change which is lowest."], "caution": "The crystal's structure or ground state is in some doubt; see the notes after the results.", "values": {"mean_charges_e": {"Hf": 1.69, "W": 1.0, "B": -0.73}, "mean_basin_volumes_Å3": {"Hf": 11.1, "W": 13.2, "B": 8.3}}, "structure": {"cell": {"a": 5.345, "c": 3.443}, "sites": [["Hf", "2c", "1/3", "2/3", 0], ["W", "1a", 0, 0, 0], ["B", "6k", 0.3298, 0, 0.5]], "relaxed_in": "r²SCAN", "starting_structure": "a calculated one from the Alexandria database"}, "ground_state": {"method": "r²SCAN", "program": "our DFT code", "energy_above_hull_meV_per_atom": 106, "magnetic_order": "ferromagnetic", "kind_of_order_is_decided_in_this_method": false}, "notes_on_the_results": {"notes": ["The remaining notes are on the crystal's structure and ground state.", "The magnetic order is undecided, since the lowest states are too close to rank with confidence. DFT often gives a metal weak moments that the real one lacks, so this one's may not be real."]}, "run_times": {"this_property": ["Our DFT code, r²SCAN single point with Bader charges (9 atoms, 1,400 k-points, spin-polarised): 81 s on 4 vCPUs (Intel Xeon)."]}}